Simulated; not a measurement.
{"formula": "CdIn4Sb4S", "space_group": "R3m", "property": "surface energy and work function", "of": {"face": "(1 0 -1 1)", "terminations": ["half a plane of In, with Sb at 0.20 Å and In at 0.81 Å beneath it as cut", "half a plane of In, with Sb at 0.57 Å beneath it as cut"]}, "method": {"name": "r²SCAN+rVV10 on a slab", "program": "dft", "known_error": "In our r²SCAN tests, work functions were 0.2 eV too low on average and up to 0.7 (37 faces of 16 crystals), and five elements' mean surface energies within 21% of measurement; compounds' are untested."}, "notes": ["The surface stress is rough: in our test on one face of a metal, it went from 0.8 to 1.9 N/m with the mesh and the thickness.", "The cut leaves half of one plane on each side, and a face that ends in a whole plane can have very different values.", "The cut breaks 7.2 In–Sb (2.79 to 2.83 Å) and 1.2 Cd–S (2.73 Å) bonds per nm², for the two new faces together.", "The slab's two sides differ, so its energy and stress are their means, and any pair of numbers is in the order of the terminations.", "The slab is bare and stoichiometric. A learned potential (PET-OMat) chose its cut and starting positions, from which r²SCAN+rVV10 relaxed it, with its middle held. A reconstruction may have been missed, and no other thickness was tried.", "The values leave out spin–orbit coupling."], "caution": "Some of these results are doubtful; see the notes after them.", "values": {"mean_surface_energy_J_per_m2": 0.66, "work_function_eV": null, "mean_tensile_surface_stress_averaged_over_directions_N_per_m": 0.6, "outer_atoms_move_out_from_slab_middle_A": [{"In": -0.79}, {"In": -1.27}]}, "structure": {"cell": {"a": 4.547, "c": 55.059}, "sites": [["Cd", "3a", 0, 0, 0], ["In", "3a", 0, 0, 0.1965], ["In", "3a", 0, 0, 0.3922], ["In", "3a", 0, 0, 0.5988], ["In", "3a", 0, 0, 0.7942], ["Sb", "3a", 0, 0, 0.1451], ["Sb", "3a", 0, 0, 0.5474], ["Sb", "3a", 0, 0, 0.7428], ["Sb", "3a", 0, 0, 0.9496], ["S", "3a", 0, 0, 0.3467]], "relaxed_in": "r²SCAN+rVV10", "starting_structure": "a calculated one, made by putting other elements into a structure from the Materials Project or the Crystallography Open Database and relaxing it with the learned potential PET-OMat", "slab": {"atoms": 60, "thickness_A": 11.8, "surface_cell": {"a": 9.09, "b": 18.54, "gamma": 97.0}}}, "ground_state": {"method": "r²SCAN+rVV10", "program": "dft", "energy_above_hull_meV_per_atom": 36, "magnetic_order": "none"}, "notes_on_the_results": {"notes": ["The crystal has next to no gap, but the slab has one of 0.43 eV, and its Fermi level is taken at the middle of that. So its levels are unreliable, and aren't given as values.", "Relaxing forms new Sb–Sb bonds of 2.89 Å.", "It moves In atoms by up to 1.5 Å, so the values are of a face that has rearranged, and may no longer end as it was cut.", "Another cut of this face gives 0.63 J/m², as the mean of its two sides.", "Another cut of this face gives 0.66 J/m², as the mean of its two sides.", "The remaining notes are on the crystal's structure and ground state.", "The ground state's bands, in r²SCAN+rVV10, touch or overlap only slightly, and that functional can close a real gap."]}, "run_times": {"this_property": ["The learned potential PET-OMat, first guess at the structure, which DFT may not use (10 atoms): 11 s on 4 vCPUs (AMD EPYC).", "The learned potential PET-OMat, screening and relaxations of candidate slabs, 3 runs (at most 112 atoms): from 31 s (1 face) to 5.7 min (14 faces) on 16 vCPUs (AMD EPYC), summing to 8.2 min.", "r²SCAN+rVV10 relaxation in a fixed cell (50 atoms, 10 k-points, cell with vacuum, 4 steps): 2.1 min on 16 vCPUs (AMD EPYC).", "r²SCAN+rVV10 single point, 2 runs: 38 s (10 atoms, 609 k-points) and 1.7 min (50 atoms, 21 k-points, cell with vacuum) on 16 vCPUs (AMD EPYC).", "r²SCAN+rVV10 single point with band energies (50 atoms, 21 k-points, bands at 11 k-points, cell with vacuum): 3.0 min on 16 vCPUs (AMD EPYC).", "r²SCAN+rVV10 relaxation in a fixed cell, 4 runs (cell with vacuum): from 14 s (10 atoms, 64 k-points, 5 steps) to 8.7 min (60 atoms, 8 k-points, 18 steps) on 16 vCPUs (AMD EPYC), summing to 21 min.", "r²SCAN+rVV10 single point (10 atoms, 144 k-points, cell with vacuum): 20 s on 4 vCPUs (AMD EPYC).", "r²SCAN+rVV10 single point, 5 runs: from 23 s (10 atoms, 576 k-points) to 3.4 min (60 atoms, 18 k-points, cell with vacuum) on 16 vCPUs (AMD EPYC), summing to 12 min.", "r²SCAN+rVV10 single point with band energies, 2 runs (60 atoms, 18 k-points, bands at 10 k-points, cell with vacuum): 4.3 to 4.5 min each on 16 vCPUs (AMD EPYC).", "Together these used 15 vCPU-hours.", "These runs were for 5 cuts of its faces together."]}}